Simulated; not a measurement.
{"formula": "Cs4Pa3PuS12", "space_group": "Im-3m", "property": "relaxed structure and formation energy", "method": {"name": "r²SCAN+rVV10", "program": "dft", "known_error": "On compounds of Pa to Cm in our tests, with or without rVV10, it missed over 50 measured formation enthalpies by 0.07 to 0.08 eV per atom and 147 volumes by 2.2% on average."}, "notes": ["A learned potential took the relaxation's first steps, and DFT finished it. No distortion of lower symmetry was looked for, except any that an order of spins or orbitals brings, so the crystal may be unstable against one.", "The hull is built from a list of measured and predicted phases of these elements, in the same method. Most of those were relaxed by a learned potential and then loosely by DFT, which in a few left the potential's cell as it was.", "In our tests the cohesive energies of Th to Cm missed by up to 1 eV per atom.", "The density takes Pu's mass number as 244.", "A label such as S1 counts that element's sites, in the structure's order.", "Our list of phases has no other structure of this formula, so none was compared.", "Few compounds of Pa have been made, so a missing competing phase is likelier than usual.", "A partly filled 5f shell has several states in r²SCAN, and a calculation can end in one that is up to 0.1 eV per atom above the lowest, with another gap and another ranking of the magnetic orders.", "The moments on plutonium are the spins alone, without the orbital moment, which opposes the spin and is usually as large or larger. The real moments on plutonium, and their order, may be quite different, or they may vanish.", "Protactinium and plutonium have no stable isotopes, so this crystal is radioactive.", "r²SCAN+rVV10 can choose the wrong magnetic order, or give one to a crystal that really has none."], "caution": "Some of these results are doubtful; see the notes after them.", "values": {"formation_energy_eV_per_atom": -1.745, "energy_above_hull_meV_per_atom": 42, "cohesive_energy_eV_per_atom": 4.96, "band_gap_eV": 0.18, "density_g_per_cm3": 5.32, "volume_Å3_per_atom": 28.94, "magnetic_order": "antiferromagnetic", "kind_of_order_is_decided_in_this_method": false, "net_moment_μB_per_formula_unit": 0.0, "dimensions_of_bonding": 3, "is_polar": false, "nearest_neighbours_Å": {"Pa–S": 2.62, "Pu–S": 2.62, "Cs–S": 3.71}, "neighbours": {"Cs": "12 S at 3.71 Å [CsS₁₂ cuboctahedron]", "Pa": "6 S (4 at 2.62 and 2 at 2.63 Å) [PaS₆ octahedron]", "Pu": "6 S at 2.62 Å [PuS₆ octahedron]", "S1": "2 Pa at 2.62 Å (180° apart) and 4 Cs at 3.71 Å", "S2": "1 Pu at 2.62 Å, 1 Pa at 2.63 Å and 4 Cs at 3.71 Å"}, "lowest_mixture_of_other_formulas": [{"formula": "CsPaS3", "space_group": "Pm-3m", "share_of_atoms": 0.75, "formation_energy_eV_per_atom": -1.846, "structure_is_from": "Alexandria"}, {"formula": "CsPu2S6", "space_group": "Immm", "share_of_atoms": 0.129, "formation_energy_eV_per_atom": -1.545, "structure_is_by_analogy": true}, {"formula": "CsPuS2", "space_group": "R-3m", "share_of_atoms": 0.086, "formation_energy_eV_per_atom": -1.953, "structure_is_by_analogy": true}, {"formula": "Cs2S3", "space_group": "Cmc2_1", "share_of_atoms": 0.036, "formation_energy_eV_per_atom": -1.021, "structure_is_from": "the Materials Project"}], "energy_above_that_mixture_meV_per_atom": 42}, "structure": {"cell": {"a": 10.499}, "sites": [["Cs", "8c", 0.25, 0.25, 0.25], ["Pa", "6b", 0, 0.5, 0.5], ["Pu", "2a", 0, 0, 0], ["S", "12d", 0.25, 0, 0.5], ["S", "12e", 0.2495, 0, 0]], "relaxed_in": "r²SCAN+rVV10", "before_relaxation": {"source": "a calculated one from the Alexandria database", "space_group": "Im-3m", "cell": {"a": 10.593}, "sites": [["Cs", "8c", 0.25, 0.25, 0.25], ["Pa", "6b", 0, 0.5, 0.5], ["Pu", "2a", 0, 0, 0], ["S", "12d", 0.25, 0, 0.5], ["S", "12e", 0.2508, 0, 0]]}}, "notes_on_the_results": {"notes": ["Its opposed spins lie so far apart that its lead over parallel ones probably comes from another filling of the orbitals, and not from their coupling, so the kind of order isn't decided.", "Through its 6 S, Pa shares corners with 4 Pa (Pa–S–Pa 180°) and 2 Pu. Through its 6 S, Pu shares corners with 6 Pa. That count leaves out Cs.", "The formation energy is relative to bcc Cs, tetragonal Pa, distorted δ-Pu (not its usual form, antiferromagnetic in r²SCAN+rVV10, unlike the real metal) and orthorhombic S₈.", "Whether the band gap is direct is left open, since the calculated cell, of 40 atoms, is nearly 8 copies of a smaller one, whose bands it folds together. r²SCAN puts the filled 5f levels of plutonium too high and the empty ones too low, so the real gap may be much wider than r²SCAN's.", "Its bands and formation energy have no values with spin–orbit coupling, since the further runs for that didn't find the crystal's gap again, even without the coupling. In r²SCAN+rVV10 their gaps are 0.14 eV with it and none without it, on their own k-mesh."]}, "run_times": {"relaxation_and_ground_state": ["The learned potential PET-OMat, first guess at the structure, which DFT may not use (20 atoms): 8 s on 4 vCPUs (AMD EPYC).", "r²SCAN+rVV10 single point, 4 runs (20 atoms, spin-polarised): from 1.9 min (3×3×3 k-mesh) to 2.9 min (32 k-points, light settings) on 4 vCPUs (Intel Xeon), summing to 9.8 min.", "r²SCAN+rVV10 single point, 9 runs (spin-polarised): from 43 s (20 atoms, 32 k-points, light settings) to 9.9 min (40 atoms, 108 k-points) on 16 vCPUs (Intel Xeon), summing to 21 min.", "r²SCAN+rVV10 relaxation, 3 runs (20 atoms, spin-polarised): from 2.0 min (4×4×4 k-mesh, 4 steps) to 3.7 min (4×4×4 k-mesh, 7 steps) on 16 vCPUs (Intel Xeon), summing to 8.7 min.", "r²SCAN+rVV10 single point with band energies, 3 runs (40 atoms, spin-polarised): from 6.1 min (16 k-points, bands at 10 k-points) to 9.3 min (108 k-points, bands at 46 k-points) on 16 vCPUs (Intel Xeon), summing to 24 min.", "r²SCAN+rVV10+SOC single point with band energies (40 atoms, 16 k-points, bands at 10 k-points): 31 min on 16 vCPUs (Intel Xeon).", "Together these used 23 vCPU-hours."]}}